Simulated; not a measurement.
{"material": "amorphous Ta₂Ti₂O₉ on 4H-SiC", "family": "amorphous insulators on GaN and silicon carbide", "design": {"channel": "4H-SiC", "host": "Ti", "guest": "Ta", "share": 0.5, "nitrogen": 0}, "what": "one periodic stack of amorphous Ta₂Ti₂O₉ and 4H-SiC(0001), with two interfaces", "formula": "Ta14Ti14C120H24O75Si120", "method": "Quenched from the melt with the learned potential PET-MAD, and partly relaxed in r²SCAN with the channel's inner planes held. The barriers use this stack's line-up, HSE06 edges for the channel, and dielectric-dependent PBE0 edges for the vibrating glass. The channel is two mirrored halves, whose backs are capped with hydrogen and face each other across a gap.", "check_against_measurements": {"summary": "Barriers for holes were compared with 18 photoemission values from three groups, mostly of simple oxides on GaN. A change of insulator within one group's values was 0.63 eV off, against 1.03 eV for predicting no change, but among the metal oxides alone it was hardly better than predicting no change. Barriers for electrons failed the same check (1.6 eV off, no better than no change), and oxynitrides, the interface's own dipole and the other properties are unchecked.", "properties": {"barrier for holes": {"bar": "missed, with an error in a change of 0.63 eV, where 0.5 was allowed and predicting no change gives 1.03", "least_change_taken_as_resolved": "0.65 eV"}}, "failed": {"barrier for electrons": "an error in a change of 1.63 eV, against a bar of 0.50 and 1.60 for predicting no change"}}, "known_limit": "Against 12 measured cases on GaN and SiC, ten of this method's conduction edges were within about 0.8 eV, as often high as low. MgO's was about 3 eV too low, and that of an oxide of Al and Ti 1.5 eV too high. So a change in the barrier for electrons between insulators was no better than predicting none.", "caveats": ["By our own rule, a cell is partly crystallised if its cations' strongest Bragg peak is over half a perfect crystal's. Glassy ones have 0.15 to 0.4 of it, and some lie between.", "The hybrid's gaps of these glasses can miss those of real films by about 2 eV either way. Silica's is 9.9 eV against a measured 8.9 (Afanas'ev and Stesmans, 2000), and MgO's barriers on GaN are 2.3 eV for holes and 0.1 for electrons, against a measured 1.2 and 2.8 (Supardan and colleagues, 2019)."], "quench_ps": 14.1, "partly_crystallised": false, "strongest_bragg_peak_of_the_cations": 0.363, "barriers_ev": {"electrons": -0.094, "holes": 2.112}, "r2scan_gap_at_one_k_point_ev": 1.881, "largest_force_left_ev_angstrom": 0.68, "structure_from_learned_potential": {"lattice_angstrom": [[9.228, 5.328, 0.0], [-9.228, 5.328, 0.0], [0.0, 0.0, 43.58]], "sites_fractional": [["Si", 0.0035, 0.5014, 0.6293], ["Si", 0.1655, 0.8351, 0.6283], ["Si", 0.0011, 0.0033, 0.6285], ["Si", 0.1702, 0.3397, 0.6295], ["Si", 0.3381, 0.6717, 0.6296], ["Si", 0.3352, 0.1674, 0.6298], ["Si", 0.5031, 0.505, 0.6288], ["Si", 0.6704, 0.8344, 0.6284], ["Si", 0.5038, 0.0022, 0.6296], ["Si", 0.67, 0.3329, 0.6288], ["Si", 0.8313, 0.6665, 0.629], ["Si", 0.8343, 0.1655, 0.6284], ["C", 0.1694, 0.6692, 0.6149], ["C", 0.3358, 0.0012, 0.6148], ["C", 0.1699, 0.1707, 0.6153], ["C", 0.3363, 0.5046, 0.6144], ["C", 0.503, 0.8358, 0.615], ["C", 0.5022, 0.3351, 0.6157], ["C", 0.668, 0.6685, 0.6133], ["C", 0.8347, 0.0009, 0.6136], ["C", 0.6682, 0.1667, 0.6139], ["C", 0.8361, 0.5011, 0.6151], ["C", 0.999, 0.8345, 0.6145], ["C", 0.0007, 0.3337, 0.6146], ["Si", 0.1672, 0.667, 0.5714], ["Si", 0.334, 0.0003, 0.5714], ["Si", 0.1673, 0.1676, 0.5716], ["Si", 0.3338, 0.5011, 0.5713], ["Si", 0.5002, 0.8335, 0.5714], ["Si", 0.5002, 0.3335, 0.5716], ["Si", 0.6668, 0.6671, 0.5708], ["Si", 0.8335, 1.0, 0.5708], ["Si", 0.6667, 0.1664, 0.571], ["Si", 0.8338, 0.5001, 0.5715], ["Si", 0.9994, 0.8334, 0.5712], ["Si", 0.9999, 0.3333, 0.5713], ["C", 0.1667, 0.5, 0.5567], ["C", 0.3333, 0.8333, 0.5567], ["C", 0.1667, 1.0, 0.5567], ["C", 0.3333, 0.3333, 0.5567], ["C", 0.5, 0.6667, 0.5567], ["C", 0.5, 0.1667, 0.5567], ["C", 0.6667, 0.5, 0.5567], ["C", 0.8333, 0.8333, 0.5567], ["C", 0.6667, 1.0, 0.5567], ["C", 0.8333, 0.3333, 0.5567], ["C", 0.0, 0.6667, 0.5567], ["C", 0.0, 0.1667, 0.5567], ["Si", 0.1667, 0.5, 0.5133], ["Si", 0.3333, 0.8333, 0.5133], ["Si", 0.1667, 1.0, 0.5133], ["Si", 0.3333, 0.3333, 0.5133], ["Si", 0.5, 0.6667, 0.5133], ["Si", 0.5, 0.1667, 0.5133], ["Si", 0.6667, 0.5, 0.5133], ["Si", 0.8333, 0.8333, 0.5133], ["Si", 0.6667, 1.0, 0.5133], ["Si", 0.8333, 0.3333, 0.5133], ["Si", 0.0, 0.6667, 0.5133], ["Si", 0.0, 0.1667, 0.5133], ["C", 0.1667, 0.6667, 0.4988], ["C", 0.3333, 0.0, 0.4988], ["C", 0.1667, 0.1667, 0.4988], ["C", 0.3333, 0.5, 0.4988], ["C", 0.5, 0.8333, 0.4988], ["C", 0.5, 0.3333, 0.4988], ["C", 0.6667, 0.6667, 0.4988], ["C", 0.8333, 0.0, 0.4988], ["C", 0.6667, 0.1667, 0.4988], ["C", 0.8333, 0.5, 0.4988], ["C", 0.0, 0.8333, 0.4988], ["C", 0.0, 0.3333, 0.4988], ["Si", 0.1667, 0.6667, 0.4555], ["Si", 0.3333, 0.0, 0.4555], ["Si", 0.1667, 0.1667, 0.4555], ["Si", 0.3333, 0.5, 0.4555], ["Si", 0.5, 0.8333, 0.4555], ["Si", 0.5, 0.3333, 0.4555], ["Si", 0.6667, 0.6667, 0.4555], ["Si", 0.8333, 0.0, 0.4555], ["Si", 0.6667, 0.1667, 0.4555], ["Si", 0.8333, 0.5, 0.4555], ["Si", 0.0, 0.8333, 0.4555], ["Si", 0.0, 0.3333, 0.4555], ["C", 1.0, 0.5, 0.4412], ["C", 0.1667, 0.8333, 0.4412], ["C", 0.0, 0.0, 0.4412], ["C", 0.1667, 0.3333, 0.4412], ["C", 0.3333, 0.6667, 0.4412], ["C", 0.3333, 0.1667, 0.4412], ["C", 0.5, 0.5, 0.4412], ["C", 0.6667, 0.8333, 0.4412], ["C", 0.5, 1.0, 0.4412], ["C", 0.6667, 0.3333, 0.4412], ["C", 0.8333, 0.6667, 0.4412], ["C", 0.8333, 0.1667, 0.4412], ["Si", 1.0, 0.5, 0.3977], ["Si", 0.1667, 0.8333, 0.3977], ["Si", 0.0, 0.0, 0.3977], ["Si", 0.1667, 0.3333, 0.3977], ["Si", 0.3333, 0.6667, 0.3977], ["Si", 0.3333, 0.1667, 0.3977], ["Si", 0.5, 0.5, 0.3977], ["Si", 0.6667, 0.8333, 0.3977], ["Si", 0.5, 1.0, 0.3977], ["Si", 0.6667, 0.3333, 0.3977], ["Si", 0.8333, 0.6667, 0.3977], ["Si", 0.8333, 0.1667, 0.3977], ["C", 0.1667, 0.6667, 0.3833], ["C", 0.3333, 0.0, 0.3833], ["C", 0.1667, 0.1667, 0.3833], ["C", 0.3333, 0.5, 0.3833], ["C", 0.5, 0.8333, 0.3833], ["C", 0.5, 0.3333, 0.3833], ["C", 0.6667, 0.6667, 0.3833], ["C", 0.8333, 0.0, 0.3833], ["C", 0.6667, 0.1667, 0.3833], ["C", 0.8333, 0.5, 0.3833], ["C", 0.0, 0.8333, 0.3833], ["C", 0.0, 0.3333, 0.3833], ["H", 0.1667, 0.6667, 0.3587], ["H", 0.3333, 0.0, 0.3587], ["H", 0.1667, 0.1667, 0.3587], ["H", 0.3333, 0.5, 0.3587], ["H", 0.5, 0.8333, 0.3587], ["H", 0.5, 0.3333, 0.3587], ["H", 0.6667, 0.6667, 0.3587], ["H", 0.8333, 0.0, 0.3587], ["H", 0.6667, 0.1667, 0.3587], ["H", 0.8333, 0.5, 0.3587], ["H", 0.0, 0.8333, 0.3587], ["H", 0.0, 0.3333, 0.3587], ["Si", 0.0045, 0.5055, 0.9977], ["Si", 0.1661, 0.8411, 0.9996], ["Si", 0.9983, 0.0011, 0.0009], ["Si", 0.1628, 0.3341, 0.0011], ["Si", 0.3374, 0.6703, 0.0009], ["Si", 0.3327, 0.1695, 0.0004], ["Si", 0.4932, 0.4968, 0.9991], ["Si", 0.6647, 0.8342, 0.9993], ["Si", 0.4955, 0.9976, 0.0019], ["Si", 0.6609, 0.3257, 0.9991], ["Si", 0.8306, 0.6691, 0.9991], ["Si", 0.8326, 0.1673, 0.0013], ["C", 0.1684, 0.6725, 0.0131], ["C", 0.3317, 0.0032, 0.0153], ["C", 0.1649, 0.1675, 0.0147], ["C", 0.33, 0.4999, 0.0149], ["C", 0.5018, 0.8349, 0.0155], ["C", 0.4993, 0.3344, 0.0143], ["C", 0.6621, 0.6654, 0.0134], ["C", 0.8318, 0.9993, 0.0147], ["C", 0.6651, 0.164, 0.0152], ["C", 0.8322, 0.4997, 0.0115], ["C", 0.9974, 0.8339, 0.0147], ["C", 0.9984, 0.3372, 0.0145], ["Si", 0.1668, 0.6677, 0.0572], ["Si", 0.3329, 0.0006, 0.0581], ["Si", 0.1665, 0.1667, 0.0579], ["Si", 0.3329, 0.4999, 0.0579], ["Si", 0.5008, 0.8336, 0.0582], ["Si", 0.5, 0.3336, 0.0575], ["Si", 0.6657, 0.6663, 0.0572], ["Si", 0.8328, 0.9995, 0.0579], ["Si", 0.6664, 0.1663, 0.058], ["Si", 0.8332, 0.4999, 0.0565], ["Si", 0.9995, 0.8333, 0.0578], ["Si", 0.9998, 0.3346, 0.0578], ["C", 0.1667, 0.5, 0.0721], ["C", 0.3333, 0.8333, 0.0721], ["C", 0.1667, 1.0, 0.0721], ["C", 0.3333, 0.3333, 0.0721], ["C", 0.5, 0.6667, 0.0721], ["C", 0.5, 0.1667, 0.0721], ["C", 0.6667, 0.5, 0.0721], ["C", 0.8333, 0.8333, 0.0721], ["C", 0.6667, 1.0, 0.0721], ["C", 0.8333, 0.3333, 0.0721], ["C", 0.0, 0.6667, 0.0721], ["C", 0.0, 0.1667, 0.0721], ["Si", 0.1667, 0.5, 0.1156], ["Si", 0.3333, 0.8333, 0.1156], ["Si", 0.1667, 1.0, 0.1156], ["Si", 0.3333, 0.3333, 0.1156], ["Si", 0.5, 0.6667, 0.1156], ["Si", 0.5, 0.1667, 0.1156], ["Si", 0.6667, 0.5, 0.1156], ["Si", 0.8333, 0.8333, 0.1156], ["Si", 0.6667, 1.0, 0.1156], ["Si", 0.8333, 0.3333, 0.1156], ["Si", 0.0, 0.6667, 0.1156], ["Si", 0.0, 0.1667, 0.1156], ["C", 0.1667, 0.6667, 0.13], ["C", 0.3333, 0.0, 0.13], ["C", 0.1667, 0.1667, 0.13], ["C", 0.3333, 0.5, 0.13], ["C", 0.5, 0.8333, 0.13], ["C", 0.5, 0.3333, 0.13], ["C", 0.6667, 0.6667, 0.13], ["C", 0.8333, 0.0, 0.13], ["C", 0.6667, 0.1667, 0.13], ["C", 0.8333, 0.5, 0.13], ["C", 0.0, 0.8333, 0.13], ["C", 0.0, 0.3333, 0.13], ["Si", 0.1667, 0.6667, 0.1733], ["Si", 0.3333, 0.0, 0.1733], ["Si", 0.1667, 0.1667, 0.1733], ["Si", 0.3333, 0.5, 0.1733], ["Si", 0.5, 0.8333, 0.1733], ["Si", 0.5, 0.3333, 0.1733], ["Si", 0.6667, 0.6667, 0.1733], ["Si", 0.8333, 0.0, 0.1733], ["Si", 0.6667, 0.1667, 0.1733], ["Si", 0.8333, 0.5, 0.1733], ["Si", 0.0, 0.8333, 0.1733], ["Si", 0.0, 0.3333, 0.1733], ["C", 1.0, 0.5, 0.1876], ["C", 0.1667, 0.8333, 0.1876], ["C", 0.0, 0.0, 0.1876], ["C", 0.1667, 0.3333, 0.1876], ["C", 0.3333, 0.6667, 0.1876], ["C", 0.3333, 0.1667, 0.1876], ["C", 0.5, 0.5, 0.1876], ["C", 0.6667, 0.8333, 0.1876], ["C", 0.5, 1.0, 0.1876], ["C", 0.6667, 0.3333, 0.1876], ["C", 0.8333, 0.6667, 0.1876], ["C", 0.8333, 0.1667, 0.1876], ["Si", 1.0, 0.5, 0.2311], ["Si", 0.1667, 0.8333, 0.2311], ["Si", 0.0, 0.0, 0.2311], ["Si", 0.1667, 0.3333, 0.2311], ["Si", 0.3333, 0.6667, 0.2311], ["Si", 0.3333, 0.1667, 0.2311], ["Si", 0.5, 0.5, 0.2311], ["Si", 0.6667, 0.8333, 0.2311], ["Si", 0.5, 1.0, 0.2311], ["Si", 0.6667, 0.3333, 0.2311], ["Si", 0.8333, 0.6667, 0.2311], ["Si", 0.8333, 0.1667, 0.2311], ["C", 0.1667, 0.6667, 0.2456], ["C", 0.3333, 0.0, 0.2456], ["C", 0.1667, 0.1667, 0.2456], ["C", 0.3333, 0.5, 0.2456], ["C", 0.5, 0.8333, 0.2456], ["C", 0.5, 0.3333, 0.2456], ["C", 0.6667, 0.6667, 0.2456], ["C", 0.8333, 0.0, 0.2456], ["C", 0.6667, 0.1667, 0.2456], ["C", 0.8333, 0.5, 0.2456], ["C", 0.0, 0.8333, 0.2456], ["C", 0.0, 0.3333, 0.2456], ["H", 0.1667, 0.6667, 0.2701], ["H", 0.3333, 0.0, 0.2701], ["H", 0.1667, 0.1667, 0.2701], ["H", 0.3333, 0.5, 0.2701], ["H", 0.5, 0.8333, 0.2701], ["H", 0.5, 0.3333, 0.2701], ["H", 0.6667, 0.6667, 0.2701], ["H", 0.8333, 0.0, 0.2701], ["H", 0.6667, 0.1667, 0.2701], ["H", 0.8333, 0.5, 0.2701], ["H", 0.0, 0.8333, 0.2701], ["H", 0.0, 0.3333, 0.2701], ["O", 0.7304, 0.186, 0.8041], ["O", 0.0276, 0.7366, 0.7532], ["Ti", 0.3268, 0.3843, 0.9317], ["O", 0.0378, 0.5783, 0.8268], ["Ta", 0.5583, 0.7292, 0.763], ["Ta", 0.6229, 0.2932, 0.8644], ["O", 0.6706, 0.8393, 0.9609], ["Ta", 0.9895, 0.2846, 0.745], ["O", 0.2626, 0.7475, 0.9164], ["O", 0.6373, 0.5122, 0.7217], ["O", 0.0339, 0.0622, 0.8509], ["Ti", 0.5406, 0.3474, 0.7437], ["O", 0.5018, 0.7279, 0.8998], ["O", 0.2694, 0.2236, 0.7994], ["O", 0.9856, 0.5824, 0.8959], ["O", 0.8238, 0.1485, 0.6661], ["O", 0.1551, 0.8087, 0.855], ["O", 0.4702, 0.2821, 0.8428], ["O", 0.3491, 0.2535, 0.7407], ["O", 0.6773, 0.3138, 0.666], ["Ti", 0.2196, 0.0898, 0.7639], ["O", 0.4656, 0.4792, 0.9622], ["O", 0.7423, 0.7492, 0.7656], ["O", 0.577, 0.2109, 0.7265], ["O", 0.4439, 0.8225, 0.7472], ["O", 0.1244, 0.9881, 0.7251], ["O", 0.3402, 0.6798, 0.6683], ["O", 0.5668, 0.0146, 0.9144], ["O", 0.3401, 0.9233, 0.7134], ["Ta", 0.4494, 0.8195, 0.93], ["O", 0.8313, 0.8273, 0.7114], ["O", 0.4407, 0.5575, 0.784], ["Ta", 0.2544, 0.7397, 0.8306], ["O", 0.2457, 0.7026, 0.7877], ["O", 0.832, 0.6949, 0.9619], ["O", 0.6416, 0.135, 0.8595], ["O", 0.2957, 0.9794, 0.7715], ["O", 0.9845, 0.3376, 0.9112], ["Ti", 0.4774, 0.8433, 0.7038], ["O", 0.6779, 0.8341, 0.6663], ["O", 0.0153, 0.897, 0.9072], ["O", 0.3441, 0.0576, 0.9115], ["O", 0.2569, 0.4933, 0.9123], ["O", 0.9945, 0.0117, 0.666], ["O", 0.8539, 0.2998, 0.7181], ["O", 0.3279, 0.1692, 0.9626], ["O", 0.8477, 0.1689, 0.9639], ["O", 0.6152, 0.3024, 0.906], ["O", 0.475, 0.9805, 0.9647], ["O", 0.1571, 0.4008, 0.7256], ["Ta", 0.637, 0.0048, 0.8255], ["O", 0.1551, 0.8442, 0.6657], ["O", 0.534, 0.5669, 0.8438], ["Ti", 0.2361, 0.9925, 0.6924], ["O", 0.6605, 0.9957, 0.7114], ["O", 0.5163, 0.0068, 0.6675], ["Ti", 0.5253, 0.1428, 0.9332], ["O", 0.5369, 0.7024, 0.7176], ["Ti", 0.9349, 0.8412, 0.7497], ["Ta", 0.2294, 0.7875, 0.7507], ["O", 0.8755, 0.7508, 0.8509], ["Ta", 0.1087, 0.2165, 0.8233], ["O", 0.5149, 0.5232, 0.6659], ["Ta", 0.9839, 0.1924, 0.9329], ["Ti", 0.102, 0.5464, 0.9209], ["O", 0.7911, 0.4395, 0.8438], ["Ta", 0.897, 0.375, 0.8138], ["O", 0.366, 0.6844, 0.9643], ["O", 0.1649, 0.1881, 0.919], ["Ta", 0.6834, 0.1845, 0.6956], ["O", 0.8665, 0.0204, 0.9103], ["O", 0.9867, 0.2981, 0.837], ["O", 0.0234, 0.5066, 0.6669], ["O", 0.0308, 0.2243, 0.7839], ["O", 0.737, 0.9376, 0.8508], ["O", 0.57, 0.3937, 0.7856], ["O", 0.809, 0.6544, 0.6659], ["Ti", 0.8478, 0.9887, 0.6923], ["O", 0.2676, 0.3762, 0.8414], ["Ti", 0.8197, 0.8283, 0.9376], ["Ti", 0.9716, 0.6518, 0.8591], ["O", 0.0306, 0.5221, 0.9602], ["Ta", 0.1775, 0.0115, 0.9325], ["Ti", 0.4114, 0.5598, 0.877], ["O", 0.7442, 0.7468, 0.9023], ["Ti", 0.6646, 0.6429, 0.6918], ["O", 0.3007, 0.6289, 0.8539], ["O", 0.9511, 0.4154, 0.7735], ["O", 0.1519, 0.3264, 0.9634], ["O", 0.9356, 0.1039, 0.7261], ["O", 0.3292, 0.1521, 0.6674], ["O", 0.6356, 0.2828, 0.9632], ["Ta", 0.4475, 0.4172, 0.8145], ["O", 0.6215, 0.8848, 0.7925], ["O", 0.1631, 0.8705, 0.9626], ["O", 0.4393, 0.4256, 0.8985], ["O", 0.179, 0.37, 0.6662], ["Ta", 0.8691, 0.8987, 0.8727], ["O", 0.4363, 0.9164, 0.8296], ["Ti", 0.1725, 0.5164, 0.6892], ["O", 0.1918, 0.6491, 0.7198], ["O", 0.0287, 0.9769, 0.7788], ["O", 0.9958, 0.0036, 0.9624]]}, "structure_after_r2scan": {"lattice_angstrom": [[9.228, 5.328, 0.0], [-9.228, 5.328, 0.0], [0.0, 0.0, 43.58]], "sites_fractional": [["Si", 0.0032, 0.5027, 0.6282], ["Si", 0.1675, 0.8373, 0.6286], ["Si", 0.001, 0.0033, 0.6285], ["Si", 0.1694, 0.3403, 0.6295], ["Si", 0.3377, 0.6717, 0.6299], ["Si", 0.3354, 0.1675, 0.6294], ["Si", 0.5033, 0.5051, 0.6289], ["Si", 0.6705, 0.8343, 0.6288], ["Si", 0.5052, 0.0034, 0.6294], ["Si", 0.67, 0.3331, 0.6283], ["Si", 0.832, 0.6669, 0.6289], ["Si", 0.8352, 0.1649, 0.6276], ["C", 0.1705, 0.671, 0.6149], ["C", 0.3369, 0.0019, 0.6147], ["C", 0.1696, 0.171, 0.6156], ["C", 0.3364, 0.5047, 0.6148], ["C", 0.5033, 0.8359, 0.6155], ["C", 0.5023, 0.3354, 0.6157], ["C", 0.6683, 0.6689, 0.6136], ["C", 0.8347, 0.9998, 0.6135], ["C", 0.6691, 0.1674, 0.6138], ["C", 0.8355, 0.5016, 0.6148], ["C", 0.0, 0.8349, 0.6148], ["C", 0.0007, 0.3341, 0.6143], ["Si", 0.1677, 0.6676, 0.5713], ["Si", 0.3341, 0.0002, 0.5713], ["Si", 0.1672, 0.1676, 0.5716], ["Si", 0.3339, 0.5011, 0.5714], ["Si", 0.5003, 0.8334, 0.5715], ["Si", 0.5002, 0.3336, 0.5716], ["Si", 0.6669, 0.6672, 0.5709], ["Si", 0.8334, 0.9995, 0.5707], ["Si", 0.6668, 0.1664, 0.5708], ["Si", 0.8336, 0.5001, 0.5712], ["Si", 0.9996, 0.8334, 0.5713], ["Si", 0.9999, 0.3332, 0.5711], ["C", 0.1667, 0.5, 0.5567], ["C", 0.3333, 0.8333, 0.5567], ["C", 0.1667, 1.0, 0.5567], ["C", 0.3333, 0.3333, 0.5567], ["C", 0.5, 0.6667, 0.5567], ["C", 0.5, 0.1667, 0.5567], ["C", 0.6667, 0.5, 0.5567], ["C", 0.8333, 0.8333, 0.5567], ["C", 0.6667, 1.0, 0.5567], ["C", 0.8333, 0.3333, 0.5567], ["C", 0.0, 0.6667, 0.5567], ["C", 0.0, 0.1667, 0.5567], ["Si", 0.1667, 0.5, 0.5133], ["Si", 0.3333, 0.8333, 0.5133], ["Si", 0.1667, 1.0, 0.5133], ["Si", 0.3333, 0.3333, 0.5133], ["Si", 0.5, 0.6667, 0.5133], ["Si", 0.5, 0.1667, 0.5133], ["Si", 0.6667, 0.5, 0.5133], ["Si", 0.8333, 0.8333, 0.5133], ["Si", 0.6667, 1.0, 0.5133], ["Si", 0.8333, 0.3333, 0.5133], ["Si", 0.0, 0.6667, 0.5133], ["Si", 0.0, 0.1667, 0.5133], ["C", 0.1667, 0.6667, 0.4988], ["C", 0.3333, 0.0, 0.4988], ["C", 0.1667, 0.1667, 0.4988], ["C", 0.3333, 0.5, 0.4988], ["C", 0.5, 0.8333, 0.4988], ["C", 0.5, 0.3333, 0.4988], ["C", 0.6667, 0.6667, 0.4988], ["C", 0.8333, 0.0, 0.4988], ["C", 0.6667, 0.1667, 0.4988], ["C", 0.8333, 0.5, 0.4988], ["C", 0.0, 0.8333, 0.4988], ["C", 0.0, 0.3333, 0.4988], ["Si", 0.1667, 0.6667, 0.4555], ["Si", 0.3333, 0.0, 0.4555], ["Si", 0.1667, 0.1667, 0.4555], ["Si", 0.3333, 0.5, 0.4555], ["Si", 0.5, 0.8333, 0.4555], ["Si", 0.5, 0.3333, 0.4555], ["Si", 0.6667, 0.6667, 0.4555], ["Si", 0.8333, 0.0, 0.4555], ["Si", 0.6667, 0.1667, 0.4555], ["Si", 0.8333, 0.5, 0.4555], ["Si", 0.0, 0.8333, 0.4555], ["Si", 0.0, 0.3333, 0.4555], ["C", 1.0, 0.5, 0.4412], ["C", 0.1667, 0.8333, 0.4412], ["C", 0.0, 0.0, 0.4412], ["C", 0.1667, 0.3333, 0.4412], ["C", 0.3333, 0.6667, 0.4412], ["C", 0.3333, 0.1667, 0.4412], ["C", 0.5, 0.5, 0.4412], ["C", 0.6667, 0.8333, 0.4412], ["C", 0.5, 1.0, 0.4412], ["C", 0.6667, 0.3333, 0.4412], ["C", 0.8333, 0.6667, 0.4412], ["C", 0.8333, 0.1667, 0.4412], ["Si", 1.0, 0.5, 0.3977], ["Si", 0.1667, 0.8333, 0.3977], ["Si", 0.0, 0.0, 0.3977], ["Si", 0.1667, 0.3333, 0.3977], ["Si", 0.3333, 0.6667, 0.3977], ["Si", 0.3333, 0.1667, 0.3977], ["Si", 0.5, 0.5, 0.3977], ["Si", 0.6667, 0.8333, 0.3977], ["Si", 0.5, 1.0, 0.3977], ["Si", 0.6667, 0.3333, 0.3977], ["Si", 0.8333, 0.6667, 0.3977], ["Si", 0.8333, 0.1667, 0.3977], ["C", 0.1667, 0.6667, 0.3833], ["C", 0.3333, 0.0, 0.3833], ["C", 0.1667, 0.1667, 0.3833], ["C", 0.3333, 0.5, 0.3833], ["C", 0.5, 0.8333, 0.3833], ["C", 0.5, 0.3333, 0.3833], ["C", 0.6667, 0.6667, 0.3833], ["C", 0.8333, 0.0, 0.3833], ["C", 0.6667, 0.1667, 0.3833], ["C", 0.8333, 0.5, 0.3833], ["C", 0.0, 0.8333, 0.3833], ["C", 0.0, 0.3333, 0.3833], ["H", 0.1667, 0.6667, 0.3587], ["H", 0.3333, 0.0, 0.3587], ["H", 0.1667, 0.1667, 0.3587], ["H", 0.3333, 0.5, 0.3587], ["H", 0.5, 0.8333, 0.3587], ["H", 0.5, 0.3333, 0.3587], ["H", 0.6667, 0.6667, 0.3587], ["H", 0.8333, 0.0, 0.3587], ["H", 0.6667, 0.1667, 0.3587], ["H", 0.8333, 0.5, 0.3587], ["H", 0.0, 0.8333, 0.3587], ["H", 0.0, 0.3333, 0.3587], ["Si", 0.0055, 0.5031, 0.9975], ["Si", 0.1667, 0.8386, 0.9999], ["Si", 0.9985, 0.9979, 0.0007], ["Si", 0.1621, 0.3304, 0.0011], ["Si", 0.3364, 0.6678, 0.0014], ["Si", 0.3318, 0.169, 0.0007], ["Si", 0.4949, 0.496, 0.0003], ["Si", 0.6635, 0.8316, 0.0003], ["Si", 0.4961, 0.9965, 0.0012], ["Si", 0.6614, 0.3245, 0.9976], ["Si", 0.8312, 0.6678, 0.9996], ["Si", 0.8333, 0.1648, 0.0003], ["C", 0.1679, 0.6702, 0.0133], ["C", 0.3327, 0.0024, 0.0148], ["C", 0.1638, 0.1649, 0.0151], ["C", 0.3295, 0.4975, 0.0149], ["C", 0.5008, 0.8337, 0.0156], ["C", 0.5006, 0.3325, 0.0142], ["C", 0.6631, 0.6644, 0.0141], ["C", 0.8319, 0.9975, 0.0144], ["C", 0.666, 0.1634, 0.0141], ["C", 0.8323, 0.4976, 0.0108], ["C", 0.9984, 0.8321, 0.0147], ["C", 0.9979, 0.3346, 0.0142], ["Si", 0.1665, 0.6672, 0.0573], ["Si", 0.3331, 0.0005, 0.0579], ["Si", 0.166, 0.1661, 0.0581], ["Si", 0.3324, 0.4993, 0.0579], ["Si", 0.5007, 0.8336, 0.0583], ["Si", 0.5004, 0.3331, 0.0575], ["Si", 0.6658, 0.6661, 0.0575], ["Si", 0.8329, 0.9993, 0.0578], ["Si", 0.6666, 0.1661, 0.0575], ["Si", 0.833, 0.4991, 0.0564], ["Si", 0.9998, 0.8332, 0.0578], ["Si", 0.9995, 0.334, 0.0576], ["C", 0.1667, 0.5, 0.0721], ["C", 0.3333, 0.8333, 0.0721], ["C", 0.1667, 1.0, 0.0721], ["C", 0.3333, 0.3333, 0.0721], ["C", 0.5, 0.6667, 0.0721], ["C", 0.5, 0.1667, 0.0721], ["C", 0.6667, 0.5, 0.0721], ["C", 0.8333, 0.8333, 0.0721], ["C", 0.6667, 1.0, 0.0721], ["C", 0.8333, 0.3333, 0.0721], ["C", 0.0, 0.6667, 0.0721], ["C", 0.0, 0.1667, 0.0721], ["Si", 0.1667, 0.5, 0.1156], ["Si", 0.3333, 0.8333, 0.1156], ["Si", 0.1667, 1.0, 0.1156], ["Si", 0.3333, 0.3333, 0.1156], ["Si", 0.5, 0.6667, 0.1156], ["Si", 0.5, 0.1667, 0.1156], ["Si", 0.6667, 0.5, 0.1156], ["Si", 0.8333, 0.8333, 0.1156], ["Si", 0.6667, 1.0, 0.1156], ["Si", 0.8333, 0.3333, 0.1156], ["Si", 0.0, 0.6667, 0.1156], ["Si", 0.0, 0.1667, 0.1156], ["C", 0.1667, 0.6667, 0.13], ["C", 0.3333, 0.0, 0.13], ["C", 0.1667, 0.1667, 0.13], ["C", 0.3333, 0.5, 0.13], ["C", 0.5, 0.8333, 0.13], ["C", 0.5, 0.3333, 0.13], ["C", 0.6667, 0.6667, 0.13], ["C", 0.8333, 0.0, 0.13], ["C", 0.6667, 0.1667, 0.13], ["C", 0.8333, 0.5, 0.13], ["C", 0.0, 0.8333, 0.13], ["C", 0.0, 0.3333, 0.13], ["Si", 0.1667, 0.6667, 0.1733], ["Si", 0.3333, 0.0, 0.1733], ["Si", 0.1667, 0.1667, 0.1733], ["Si", 0.3333, 0.5, 0.1733], ["Si", 0.5, 0.8333, 0.1733], ["Si", 0.5, 0.3333, 0.1733], ["Si", 0.6667, 0.6667, 0.1733], ["Si", 0.8333, 0.0, 0.1733], ["Si", 0.6667, 0.1667, 0.1733], ["Si", 0.8333, 0.5, 0.1733], ["Si", 0.0, 0.8333, 0.1733], ["Si", 0.0, 0.3333, 0.1733], ["C", 1.0, 0.5, 0.1876], ["C", 0.1667, 0.8333, 0.1876], ["C", 0.0, 0.0, 0.1876], ["C", 0.1667, 0.3333, 0.1876], ["C", 0.3333, 0.6667, 0.1876], ["C", 0.3333, 0.1667, 0.1876], ["C", 0.5, 0.5, 0.1876], ["C", 0.6667, 0.8333, 0.1876], ["C", 0.5, 1.0, 0.1876], ["C", 0.6667, 0.3333, 0.1876], ["C", 0.8333, 0.6667, 0.1876], ["C", 0.8333, 0.1667, 0.1876], ["Si", 1.0, 0.5, 0.2311], ["Si", 0.1667, 0.8333, 0.2311], ["Si", 0.0, 0.0, 0.2311], ["Si", 0.1667, 0.3333, 0.2311], ["Si", 0.3333, 0.6667, 0.2311], ["Si", 0.3333, 0.1667, 0.2311], ["Si", 0.5, 0.5, 0.2311], ["Si", 0.6667, 0.8333, 0.2311], ["Si", 0.5, 1.0, 0.2311], ["Si", 0.6667, 0.3333, 0.2311], ["Si", 0.8333, 0.6667, 0.2311], ["Si", 0.8333, 0.1667, 0.2311], ["C", 0.1667, 0.6667, 0.2456], ["C", 0.3333, 0.0, 0.2456], ["C", 0.1667, 0.1667, 0.2456], ["C", 0.3333, 0.5, 0.2456], ["C", 0.5, 0.8333, 0.2456], ["C", 0.5, 0.3333, 0.2456], ["C", 0.6667, 0.6667, 0.2456], ["C", 0.8333, 0.0, 0.2456], ["C", 0.6667, 0.1667, 0.2456], ["C", 0.8333, 0.5, 0.2456], ["C", 0.0, 0.8333, 0.2456], ["C", 0.0, 0.3333, 0.2456], ["H", 0.1667, 0.6667, 0.2701], ["H", 0.3333, 0.0, 0.2701], ["H", 0.1667, 0.1667, 0.2701], ["H", 0.3333, 0.5, 0.2701], ["H", 0.5, 0.8333, 0.2701], ["H", 0.5, 0.3333, 0.2701], ["H", 0.6667, 0.6667, 0.2701], ["H", 0.8333, 0.0, 0.2701], ["H", 0.6667, 0.1667, 0.2701], ["H", 0.8333, 0.5, 0.2701], ["H", 0.0, 0.8333, 0.2701], ["H", 0.0, 0.3333, 0.2701], ["O", 0.7031, 0.1743, 0.8113], ["O", 0.0262, 0.7385, 0.759], ["Ti", 0.3344, 0.3638, 0.9353], ["O", 0.0611, 0.503, 0.8281], ["Ta", 0.5696, 0.7342, 0.7646], ["Ta", 0.63, 0.2426, 0.8538], ["O", 0.6628, 0.8314, 0.9615], ["Ta", 0.9936, 0.295, 0.742], ["O", 0.2785, 0.7413, 0.9149], ["O", 0.641, 0.5044, 0.7201], ["O", 0.0474, 0.0114, 0.8463], ["Ti", 0.5495, 0.3392, 0.742], ["O", 0.5262, 0.7252, 0.9038], ["O", 0.2714, 0.2253, 0.7896], ["O", 0.0098, 0.5671, 0.8942], ["O", 0.8248, 0.1436, 0.6653], ["O", 0.1687, 0.7601, 0.8469], ["O", 0.4826, 0.2663, 0.838], ["O", 0.3614, 0.213, 0.7313], ["O", 0.677, 0.3149, 0.6658], ["Ti", 0.2324, 0.0826, 0.7598], ["O", 0.4738, 0.4808, 0.9633], ["O", 0.7485, 0.7364, 0.7671], ["O", 0.6135, 0.2169, 0.7291], ["O", 0.4384, 0.8077, 0.7478], ["O", 0.1221, 0.9688, 0.7245], ["O", 0.3386, 0.6797, 0.6691], ["O", 0.5956, 0.009, 0.9158], ["O", 0.3523, 0.9187, 0.7137], ["Ta", 0.4612, 0.8171, 0.9316], ["O", 0.8357, 0.8278, 0.7131], ["O", 0.4525, 0.571, 0.788], ["Ta", 0.2698, 0.683, 0.8283], ["O", 0.2301, 0.667, 0.7846], ["O", 0.8321, 0.6938, 0.9626], ["O", 0.5937, 0.0537, 0.8596], ["O", 0.2985, 0.9688, 0.7721], ["O", 0.0017, 0.3276, 0.911], ["Ti", 0.4877, 0.8447, 0.7039], ["O", 0.6771, 0.8336, 0.6671], ["O", 0.05, 0.8938, 0.9032], ["O", 0.3679, 0.061, 0.9144], ["O", 0.2751, 0.4858, 0.9157], ["O", 0.9917, 0.0104, 0.6661], ["O", 0.8824, 0.3178, 0.7104], ["O", 0.3195, 0.1763, 0.963], ["O", 0.8481, 0.161, 0.9628], ["O", 0.6397, 0.2762, 0.8954], ["O", 0.4828, 0.9806, 0.9638], ["O", 0.1704, 0.4167, 0.7261], ["Ta", 0.6644, 0.9782, 0.8275], ["O", 0.1664, 0.8538, 0.6662], ["O", 0.5223, 0.5365, 0.8463], ["Ti", 0.2544, 0.9998, 0.6933], ["O", 0.6675, 0.9984, 0.7118], ["O", 0.5226, 0.0115, 0.6676], ["Ti", 0.5591, 0.1472, 0.9292], ["O", 0.5495, 0.7049, 0.7193], ["Ti", 0.9363, 0.839, 0.7519], ["Ta", 0.2283, 0.7776, 0.7513], ["O", 0.89, 0.7057, 0.8521], ["Ta", 0.0911, 0.1551, 0.8164], ["O", 0.5158, 0.5247, 0.6661], ["Ta", 0.9863, 0.1751, 0.9325], ["Ti", 0.1226, 0.5361, 0.9223], ["O", 0.8145, 0.4047, 0.8417], ["Ta", 0.9084, 0.3257, 0.8099], ["O", 0.361, 0.679, 0.9646], ["O", 0.1674, 0.1759, 0.9185], ["Ta", 0.6961, 0.1897, 0.6938], ["O", 0.8774, 0.0003, 0.9094], ["O", 0.9286, 0.1774, 0.8333], ["O", 0.0211, 0.5122, 0.6655], ["O", 0.039, 0.2676, 0.7851], ["O", 0.7499, 0.8898, 0.8504], ["O", 0.555, 0.3844, 0.7823], ["O", 0.8118, 0.6578, 0.666], ["Ti", 0.8516, 0.987, 0.6934], ["O", 0.2437, 0.317, 0.8364], ["Ti", 0.8109, 0.8214, 0.9385], ["Ti", 0.9823, 0.599, 0.8561], ["O", 0.0366, 0.5169, 0.9599], ["Ta", 0.1914, 0.0082, 0.9322], ["Ti", 0.4332, 0.5531, 0.883], ["O", 0.7663, 0.7262, 0.9036], ["Ti", 0.6663, 0.6405, 0.6918], ["O", 0.3043, 0.5809, 0.858], ["O", 0.8988, 0.3761, 0.7694], ["O", 0.151, 0.316, 0.9634], ["O", 0.9454, 0.11, 0.7268], ["O", 0.3338, 0.1545, 0.6671], ["O", 0.6395, 0.287, 0.9607], ["Ta", 0.4358, 0.3982, 0.8151], ["O", 0.6726, 0.9181, 0.7866], ["O", 0.1693, 0.8676, 0.9626], ["O", 0.4477, 0.4056, 0.9024], ["O", 0.1734, 0.3717, 0.6662], ["Ta", 0.895, 0.8632, 0.8722], ["O", 0.4645, 0.8377, 0.8252], ["Ti", 0.1647, 0.5179, 0.6888], ["O", 0.1629, 0.647, 0.7187], ["O", 0.0349, 0.9984, 0.7799], ["O", 0.9951, 0.9951, 0.9619]]}, "definitions": "The barrier for holes is the channel's valence edge less the insulator's, and that for electrons is the insulator's conduction edge less the channel's. By our own rule, the glass's valence edge passes over one filled level for every 20 anions, which in oxides usually puts it 0.2 to 0.7 eV under the highest, and with nitrogen can put it further. Its conduction edge passes over up to as many empty levels that are spread over fewer than ten atoms.", "run_times": ["r²SCAN and HSE06 on the channel's crystal (8 atoms): 8 s on 16 vCPUs (Intel Xeon).", "melt, quench and vibrations of the glass with PET-MAD, 6 runs (104 atoms): 1,567 to 2,513 s each on 4 vCPUs (AMD EPYC).", "r²SCAN relaxation of the glass in the DFT code, 6 runs (104 atoms): 155 to 322 s each on 16 vCPUs (AMD EPYC, Intel Xeon).", "levels of the glass in the DFT code, once with HSE06 and twice with dielectric-dependent PBE0, 6 runs (104 atoms): 269 to 443 s each on 16 vCPUs (AMD EPYC, Intel Xeon).", "melt and quench of the insulator on the channel with PET-MAD, 10 runs (271 atoms): 1,381 to 6,287 s each on 16 vCPUs (AMD EPYC).", "r²SCAN relaxation of the stack in the DFT code, 10 runs (367 atoms): 197 to 466 s each on 16 vCPUs (AMD EPYC, Intel Xeon)."]}